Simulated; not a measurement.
{"formula": "PdPtGe2", "space_group": "Pmn2_1", "property": "Bader charges", "method": {"name": "r²SCAN, with Bader's analysis of the density", "program": "our DFT code", "known_error": "In our tests on over 100 crystals, our DFT code's and VASP's mean charges of an element differed by 0.01 e in the median, and by about 0.3 e at most, in perchlorates, where our DFT code's match a calculation with all the electrons."}, "notes": ["A Bader charge is not an oxidation state: in a salt it's usually smaller, and in an alloy it also counts how the atoms share the space.", "Our own script averages the atoms' charges, and gives any maximum of the density on a bond between two like atoms of a non-metal or metalloid to those atoms.", "Electrons between the atoms, as in an electride, count as an atom's unless the density has a maximum there.", "The values leave out spin–orbit coupling."], "values": {"mean_charges_e": {"Pd": -0.3, "Pt": -0.7, "Ge": 0.5}, "mean_basin_volumes_Å3": {"Pd": 16.6, "Pt": 19.6, "Ge": 14.5}}, "structure": {"cell": {"a": 3.649, "b": 5.764, "c": 6.196}, "sites": [["Pd", "2a", 0, 0.2481, 0], ["Pt", "2a", 0, 0.7503, 0.1137], ["Ge", "2a", 0, 0.0652, 0.3898], ["Ge", "2a", 0, 0.5587, 0.7231]], "relaxed_in": "r²SCAN", "starting_structure": "a calculated one from the Open Quantum Materials Database"}, "ground_state": {"method": "r²SCAN", "program": "our DFT code", "energy_above_hull_meV_per_atom": 0, "magnetic_order": "none"}, "run_times": {"this_property": ["Our DFT code, r²SCAN single point with Bader charges (8 atoms, 672 k-points): 60 s on 4 vCPUs (AMD EPYC)."]}}